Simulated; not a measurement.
{"formula": "C22H44N2O4", "space_group": "P-1", "property": "band gap", "method": {"name": "HSE06, without phonons or spin–orbit coupling, but for the values that name the coupling", "program": "dft", "known_error": "In our tests on crystals of molecules or rare-gas atoms, HSE06's gap was 2 to 4.6 eV narrower than our G₀W₀'s and 3.8 narrower than one measured band gap, though 0.3 above one edge of absorption."}, "notes": ["Coordinates of k are in the reciprocal axes of the conventional cell."], "values": {"band_gap_eV": 6.84, "gap_type": "direct", "valence_top_at": "Γ", "conduction_bottom_at": "Γ", "least_direct_gap_eV": 6.84, "band_gap_with_spin_orbit_eV": 6.84}, "structure": {"cell": {"a": 4.934, "b": 5.322, "c": 22.726, "alpha": 96.26, "beta": 90.13, "gamma": 112.98}, "sites": [["C", "2i", -0.017, 0.3955, 0.3059], ["C", "2i", 0.0798, 0.7414, 0.922], ["C", "2i", 0.1099, 0.9485, 0.8786], ["C", "2i", 0.2092, 0.3429, 0.0468], ["C", "2i", 0.2769, 0.9391, 0.6271], ["C", "2i", 0.2669, 0.477, 0.2733], ["C", "2i", 0.2935, 0.6878, 0.2312], ["C", "2i", 0.3722, 0.3995, 0.5151], ["C", "2i", 0.3948, 0.0285, 0.8459], ["C", "2i", 0.4207, 0.2293, 0.8013], ["C", "2i", 0.4835, 0.2714, 0.5606], ["H", "2i", -0.0265, 0.5759, 0.3328], ["H", "2i", 0.0788, 0.136, 0.1536], ["H", "2i", 0.0989, 0.5589, 0.8981], ["H", "2i", 0.0966, 0.1334, 0.9028], ["H", "2i", 0.147, 0.1473, 0.3516], ["H", "2i", 0.2078, 0.6847, 0.7256], ["H", "2i", 0.1055, 0.6045, 0.1988], ["H", "2i", 0.2287, 0.4934, 0.0163], ["H", "2i", 0.2297, 0.1653, 0.0213], ["H", "2i", 0.2665, 0.8284, 0.9546], ["H", "2i", 0.2237, 0.238, 0.4822], ["H", "2i", 0.2332, 0.1397, 0.7688], ["H", "2i", 0.2443, 0.5067, 0.5374], ["H", "2i", 0.2774, 0.2925, 0.2485], ["H", "2i", 0.2802, 0.8702, 0.2562], ["H", "2i", 0.3973, 0.4336, 0.0788], ["H", "2i", 0.4101, 0.8423, 0.823], ["H", "2i", 0.3604, 0.5708, 0.4072], ["H", "2i", 0.4033, 0.4145, 0.8243], ["H", "2i", 0.4065, 0.8573, 0.4595], ["H", "2i", 0.4555, 0.5582, 0.3054], ["H", "2i", 0.4166, 0.8825, 0.1218], ["O", "2i", 0.2319, 0.1063, 0.591], ["O", "2i", 0.5092, 0.9075, 0.6315], ["N", "2i", 0.0354, 0.815, 0.6567]], "relaxed_in": "r²SCAN+rVV10", "starting_structure": "a measured one from the Crystallography Open Database"}, "ground_state": {"method": "r²SCAN+rVV10", "program": "dft", "energy_above_hull_meV_per_atom": 72, "band_gap_eV": 5.74, "magnetic_order": "none"}, "notes_on_the_results": {"notes": ["The conduction bands are as low at the zone-boundary point k = (0, 0, 0.5), to within 0.01 eV.", "Spin–orbit coupling doesn't change the gap in r²SCAN on this structure, and so is taken not to change HSE06's."]}, "run_times": {"this_property": ["HSE06 single point with band energies (72 atoms, 16 k-points, bands at 4 k-points): 24 s on 32 vCPUs (AMD EPYC).", "r²SCAN single point, 2 runs (72 atoms): 7 s (25 k-points) and 17 s (84 k-points) on 16 vCPUs (AMD EPYC).", "r²SCAN single point with band energies, 2 runs (72 atoms, 25 k-points): 13 s (bands at 16 k-points) and 20 s (bands at 82 k-points) on 16 vCPUs (AMD EPYC).", "r²SCAN+SOC single point with band energies (72 atoms, 25 k-points, with a search for the band edges over many further k-points): 20 s on 16 vCPUs (AMD EPYC).", "Together these used 33 vCPU-minutes.", "Of these, the runs added for a study of the band edges with spin–orbit coupling (methods run: r²SCAN, r²SCAN+SOC) used 21 vCPU-minutes.", "A calculation may also rest on runs that weren't added for it."]}}